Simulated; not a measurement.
{"formula": "Sc6RhTe2", "space_group": "P-62m", "property": "surface energy and work function", "of": {"face": "(1 1 -2 0)", "terminations": ["2 Sc, with RhTe2 at 0.94 Å beneath it as cut", "Sc, with 2 Sc at 0.35 Å beneath it as cut"]}, "method": {"name": "r²SCAN on a slab", "program": "dft", "known_error": "In our r²SCAN tests on four faces of Fe and Ni, work functions were 0.25 to 1.0 eV too low, and Fe's mean surface energy matched measurement; other magnets' are untested."}, "notes": ["Those differ slightly, which adds to the error of any difference between the runs, and can by itself fail a check.", "The slab was started in the crystal's magnetic order, and no other was tried at the face.", "The surface stress is rough: in our test on one face of a metal, it went from 0.8 to 1.9 N/m with the mesh and the thickness.", "The cut breaks 19.6 Sc–Sc (3.26 to 3.43 Å), 15.7 Sc–Te (3.01 to 3.06 Å) and 2.0 Sc–Rh (3.04 Å) bonds per nm², for the two new faces together.", "The slab's two sides differ, so its energy and stress are their means, and any pair of numbers is in the order of the terminations.", "The slab is bare and stoichiometric. A learned potential (PET-OMat) chose its cut and starting positions, from which r²SCAN relaxed it, with its middle held. A reconstruction may have been missed, and no other thickness was tried.", "The values leave out spin–orbit coupling."], "caution": "The crystal's structure or ground state is in some doubt; see the notes after the results.", "values": {"mean_surface_energy_J_per_m2": 0.95, "work_function_eV": [3.0, 3.19], "mean_tensile_surface_stress_averaged_over_directions_N_per_m": 0.5, "outer_atoms_move_out_from_slab_middle_A": [{"Sc": -0.04}, {"Sc": 0.16}]}, "structure": {"cell": {"a": 7.769, "c": 3.795}, "sites": [["Sc", "3f", 0.391, 0, 0], ["Sc", "3g", 0.7591, 0, 0.5], ["Rh", "1a", 0, 0, 0], ["Te", "2d", "1/3", "2/3", 0.5]], "relaxed_in": "r²SCAN", "starting_structure": "a measured one from the Crystallography Open Database", "slab": {"atoms": 27, "thickness_A": 11.7, "surface_cell": {"a": 3.79, "b": 13.46, "gamma": 90.0}}}, "ground_state": {"method": "r²SCAN", "program": "dft", "energy_above_hull_meV_per_atom": 0, "magnetic_order": "ferromagnetic", "kind_of_order_is_decided_in_this_method": false}, "notes_on_the_results": {"notes": ["Another cut of this face gives 0.98 J/m², as the mean of its two sides.", "The remaining notes are on the crystal's structure and ground state.", "The magnetic order is undecided, since the lowest states are too close to rank with confidence. DFT often gives a metal weak moments that the real one lacks, so this one's may not be real."]}, "run_times": {"this_property": ["The learned potential PET-OMat, first guess at the structure, which DFT may not use (9 atoms): 7 s on 4 vCPUs (Intel Xeon).", "The learned potential PET-OMat, screening and relaxations of candidate slabs, 3 runs (at most 96 atoms): from 39 s (1 face) to 2.3 min (9 faces) on 16 vCPUs (AMD EPYC), summing to 4.2 min.", "r²SCAN relaxation in a fixed cell, 4 runs (spin-polarised, cell with vacuum): from 63 s (27 atoms, 25 k-points, 5 steps) to 3.1 min (27 atoms, 30 k-points, 4 steps) on 16 vCPUs (AMD EPYC), summing to 9.4 min.", "r²SCAN single point, 7 runs (spin-polarised): from 34 s (9 atoms, 882 k-points) to 2.8 min (27 atoms, 75 k-points, cell with vacuum) on 16 vCPUs (AMD EPYC), summing to 11 min.", "r²SCAN single point (27 atoms, 75 k-points, spin-polarised, cell with vacuum): 9 s on one H100 GPU.", "r²SCAN single point, 2 runs (9 atoms, 1,275 k-points, spin-polarised): 35 to 46 min each on 4 vCPUs (Intel Xeon).", "Together these used 12 vCPU-hours and 9 s of an H100.", "These runs were for 4 cuts of its faces together."]}}